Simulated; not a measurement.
{"formula": "TeSe2", "space_group": "R-3m", "property": "Seebeck coefficient against doping and temperature", "of": {"carriers": "holes"}, "method": {"name": "Boltzmann equation at a constant relaxation time, on HSE06's bands with spin–orbit coupling, as our own script fitted them to its levels and r²SCAN's", "program": "The DFT code and BoltzTraP2 26.3.1", "known_error": "In our tests on 16 doped crystals with gaps under 1 eV in r²SCAN, it missed 66 measured coefficients by 20 μV/K in the median, and nine in ten by under 70."}, "notes": ["BoltzTraP2 interpolated the bands from 355 k-points that symmetry leaves distinct, and misses further points near the edges by about 1 meV.", "The undoped values hang on the gap, and the coefficient above all on the assumption that electrons and holes have the same relaxation time. At 300 K they hold only for a perfect crystal, since a real one's defects can outnumber so few carriers.", "Each mass is that of one parabolic band with as many holes and the same conductivity or Seebeck coefficient. Those are of the holes alone, and count the undoped crystal's own among them.", "The values without an axis are for grains of all orientations side by side.", "While one sign of carrier conducts, the coefficient depends on how the relaxation time changes with energy, and not on its length. The second set of values has scattering in proportion to the density of states, which in doped crystals missed measurements by more, nearly always falling short, and sometimes had the wrong sign.", "The highest power factor is sought among the dopings of 10¹⁷ to 10²¹ per cm³ that give the coefficient the carriers' own sign, and leave the Fermi level within 0.5 eV of the gap.", "Doping only moves the Fermi level in the static crystal's bands, which is crude at 10²¹ per cm³. Phonon drag and polarons are left out, and whether the crystal can be so doped or so heated isn't calculated."], "caution": "Some of these results are doubtful; see the notes after them.", "structure": {"cell": {"a": 3.92, "c": 20.69}, "sites": [["Te", "3a", 0, 0, 0], ["Se", "6c", 0, 0, 0.4141]], "relaxed_in": "r²SCAN+rVV10", "starting_structure": "a calculated one from the Open Quantum Materials Database"}, "values": {"net_doping_per_cm3": [1e+18, 1e+19, 1e+20, 1e+21], "seebeck_coefficient_microvolt_per_K": {"300 K": [575, 380, 185, 40], "600 K": [-18, 375, 250, 80], "900 K": [-53, 88, 279, 117]}, "seebeck_coefficient_with_scattering_by_density_of_states_microvolt_per_K": {"300 K": [437, 359, 170, 23], "600 K": [-277, -152, 212, 50], "900 K": [-180, -198, 65, 74]}, "seebeck_coefficient_by_axis_microvolt_per_K": {"a": {"300 K": [574, 380, 185, 40], "600 K": [-66, 360, 250, 82], "900 K": [-89, 43, 278, 122]}, "c": {"300 K": [577, 381, 185, 39], "600 K": [227, 419, 249, 75], "900 K": [173, 286, 283, 104]}}, "conductivity_over_relaxation_time_1e18_per_ohm_m_s": {"300 K": [0.049, 0.49, 4.8, 41], "600 K": [0.27, 0.51, 4.6, 40], "900 K": [1.3, 1.2, 4.4, 39]}, "conductivity_over_relaxation_time_by_axis_1e18_per_ohm_m_s": {"a": {"300 K": [0.053, 0.53, 5.2, 45], "600 K": [0.34, 0.56, 4.9, 44], "900 K": [1.7, 1.5, 4.8, 43]}, "c": {"300 K": [0.04, 0.4, 4.0, 34], "600 K": [0.13, 0.4, 3.8, 33], "900 K": [0.55, 0.67, 3.5, 30]}}, "undoped_seebeck_coefficient_microvolt_per_K": {"300 K": -258, "600 K": -114, "900 K": -67}, "undoped_seebeck_coefficient_with_scattering_by_density_of_states_microvolt_per_K": {"300 K": -519, "600 K": -261, "900 K": -177}, "undoped_seebeck_coefficient_by_axis_microvolt_per_K": {"a": {"300 K": -309, "600 K": -151, "900 K": -102}, "c": {"300 K": 34, "600 K": 114, "900 K": 156}}, "undoped_conductivity_over_relaxation_time_1e18_per_ohm_m_s": {"300 K": 0.0057, "600 K": 0.3, "900 K": 1.3}, "undoped_conductivity_over_relaxation_time_by_axis_1e18_per_ohm_m_s": {"a": {"300 K": 0.0073, "600 K": 0.39, "900 K": 1.7}, "c": {"300 K": 0.0025, "600 K": 0.13, "900 K": 0.54}}, "undoped_carriers_of_each_sign_per_cm3": {"300 K": 2.6e+16, "600 K": 1.6e+18, "900 K": 8.2e+18}, "fermi_level_below_the_valence_band_top_eV": {"300 K": [-0.12, -0.05, 0.02, 0.2], "600 K": [-0.24, -0.15, -0.03, 0.19], "900 K": [-0.29, -0.24, -0.09, 0.17]}, "conductivity_mass_in_electron_masses": {"300 K": [0.58, 0.58, 0.59, 0.68], "600 K": [0.61, 0.61, 0.62, 0.7], "900 K": [0.65, 0.65, 0.66, 0.73]}, "seebeck_mass_in_electron_masses": {"300 K": [1.9, 1.9, 1.8, 1.3], "600 K": [1.6, 1.6, 1.6, 1.4], "900 K": [1.5, 1.5, 1.5, 1.5]}, "highest_power_factor_over_relaxation_time_1e10_W_per_m_K2_s": {"300 K": 17, "600 K": 34, "900 K": 55}, "doping_at_that_power_factor_per_cm3": {"300 K": 1e+20, "600 K": 3e+20, "900 K": 6e+20}, "seebeck_coefficient_at_that_power_factor_microvolt_per_K": {"300 K": 166, "600 K": 165, "900 K": 152}, "gap_of_these_bands_eV": 0.32}, "ground_state": {"method": "r²SCAN+rVV10", "program": "dft", "energy_above_hull_meV_per_atom": 48, "magnetic_order": "none"}, "notes_on_the_results": {"notes": ["The bands are r²SCAN's, corrected by a fit to HSE06's own levels at 60 k-points. Near the edges the fit misses a point that is left out of it by about 1 meV, on average.", "The bands have a gap of 0.32 eV, against a gap of 0.17 eV in r²SCAN with spin–orbit coupling.", "Within 0.3 eV of their top, the valence bands have maxima at a point near k = (0.07, 0.08, 1.49) (6 valleys). Here k is in the reciprocal axes of the conventional cell. Valleys with a barrier of under 15 meV between them count as one.", "The undoped crystal's own electrons and holes change the coefficient by 10 μV/K or more up to 10¹⁹ per cm³ at 600 K and up to 10²⁰ at 900 K, and the second set's often at heavier doping and lower temperature too. Those values, of which some even have their sign reversed, hang on the gap, and on giving electrons and holes the same relaxation time.", "The remaining notes are on the crystal's structure and ground state.", "The crystal lies 48 meV per atom above another structure of this formula, one from the Materials Project in space group C2, whose strongest bonds, judged by their lengths, form chains.", "In r²SCAN+rVV10, a gap as narrow as this crystal's is often half the real one, or less."]}, "run_times": {"this_property": ["r²SCAN single point, 2 runs (3 atoms): 4 s (108 k-points) and 6 s (500 k-points) on 4 vCPUs (AMD EPYC).", "r²SCAN single point with band energies, 3 runs (3 atoms, 256 k-points): from 8 s (bands at 156 k-points) to 13 s (bands at 37 k-points) on 4 vCPUs, summing to 30 s.", "r²SCAN+SOC single point with band energies, 4 runs (3 atoms, 242 k-points): from 9 s (bands at 8 k-points) to 17 s (bands at 58 k-points) on 4 vCPUs (AMD EPYC), summing to 47 s.", "r²SCAN+SOC single point with band energies, 2 runs (3 atoms, 242 k-points): 11 s (bands at 168 k-points) and 11 s (bands at 169 k-points) on 16 vCPUs (AMD EPYC).", "Gaussian-process model of a hybrid's correction to the bands, 3 runs: 1 to 2 s each on 4 vCPUs (AMD EPYC), summing to 5 s.", "HSE06+SOC single point with band energies, 2 runs (3 atoms, 81 k-points, light settings): 44 s (bands at 28 k-points) and 47 s (bands at 20 k-points) on 16 vCPUs (AMD EPYC).", "BoltzTraP2, band interpolation and Boltzmann transport (3 atoms, 3 bands, 355 irreducible k-points): 26 s on 4 vCPUs (AMD EPYC).", "BoltzTraP2, band interpolation and search for valleys (3 atoms, 3 bands, 355 irreducible k-points): 23 s on 4 vCPUs (AMD EPYC).", "Together these used 40 vCPU-minutes."]}}